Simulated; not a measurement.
{"formula": "La3Ge2Si4", "space_group": "C2/m", "property": "Bader charges", "method": {"name": "r²SCAN, with Bader's analysis of the density", "program": "our DFT code", "known_error": "In our tests on over 100 crystals, our DFT code's and VASP's mean charges of an element differed by 0.01 e in the median, and by about 0.3 e at most, in perchlorates, where our DFT code's match a calculation with all the electrons."}, "notes": ["Sites are numbered by element in the order of the structure's list, and are given only where an element's atoms differ by 0.05 e or more.", "A Bader charge is not an oxidation state: in a salt it's usually smaller, and in an alloy it also counts how the atoms share the space.", "Our own script averages the atoms' charges, and gives any maximum of the density on a bond between two like atoms of a non-metal or metalloid to those atoms.", "Electrons between the atoms, as in an electride, count as an atom's unless the density has a maximum there."], "values": {"mean_charges_e": {"La": 1.44, "Ge": -0.86, "Si": -0.65}, "charges_of_unlike_sites_e": {"Si1": -0.61, "Si2": -0.69}, "mean_basin_volumes_Å3": {"La": 22.9, "Ge": 23.6, "Si": 21.9}}, "structure": {"cell": {"a": 11.69, "b": 4.048, "c": 8.749, "beta": 100.77}, "sites": [["La", "2a", 0, 0, 0], ["La", "4i", 0.3346, 0, 0.3315], ["Ge", "4i", 0.3812, 0, 0.7177], ["Si", "4i", 0.0453, 0, 0.3895], ["Si", "4i", 0.284, 0, 0.9544]], "relaxed_in": "r²SCAN", "starting_structure": "a calculated one from the Alexandria database"}, "ground_state": {"method": "r²SCAN", "program": "our DFT code", "energy_above_hull_meV_per_atom": 58, "magnetic_order": "none"}, "run_times": {"this_property": ["Our DFT code, r²SCAN single point with Bader charges (9 atoms, 480 k-points): 12 s on 16 vCPUs (AMD EPYC)."]}}